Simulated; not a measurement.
{"formula": "C15H17N3O3S", "space_group": "P-1", "property": "electric field gradients and quadrupole couplings", "method": {"name": "r²SCAN+rVV10", "program": "dft", "known_error": "In our tests on 74 crystals, 83 quadrupole couplings of various elements lay typically 10% from the measured ones, and within 25% four times in five, though small ones can be far off."}, "notes": ["The gradients are for atoms at rest. Vzz is the tensor's principal value of largest size. A coupling is the size of eQVzz/h, for the isotope's tabulated quadrupole moment Q (Stone, IAEA, INDC(NDS)-0833, 2021). A site's number counts its element's sites in the structure's order.", "Our tests had no ²H, and no ¹⁴N in a molecule. Where water or a CH₃, NH₃ or NH₄ group turns, a measured coupling is an average, and can be far smaller.", "The remaining notes are on the crystal's structure and ground state.", "In a crystal of molecules, the gap in r²SCAN+rVV10 was typically 35 to 45% narrower than by G₀W₀ in our tests."], "values": {"sites": {"C1": {"Vzz_1e21_V_per_m2": 0.62, "asymmetry": 0.4}, "C2": {"Vzz_1e21_V_per_m2": -3.76, "asymmetry": 0.26}, "C3": {"Vzz_1e21_V_per_m2": 1.6, "asymmetry": 0.23}, "C4": {"Vzz_1e21_V_per_m2": 2.31, "asymmetry": 0.71}, "C5": {"Vzz_1e21_V_per_m2": 3.17, "asymmetry": 0.18}, "C6": {"Vzz_1e21_V_per_m2": 3.7, "asymmetry": 0.13}, "C7": {"Vzz_1e21_V_per_m2": 1.06, "asymmetry": 0.14}, "C8": {"Vzz_1e21_V_per_m2": 3.01, "asymmetry": 0.26}, "C9": {"Vzz_1e21_V_per_m2": -1.47, "asymmetry": 0.66}, "C10": {"Vzz_1e21_V_per_m2": -3.69, "asymmetry": 0.25}, "C11": {"Vzz_1e21_V_per_m2": -3.54, "asymmetry": 0.11}, "C12": {"Vzz_1e21_V_per_m2": 2.14, "asymmetry": 0.42}, "C13": {"Vzz_1e21_V_per_m2": 0.95, "asymmetry": 0.52}, "C14": {"Vzz_1e21_V_per_m2": 1.97, "asymmetry": 0.26}, "C15": {"Vzz_1e21_V_per_m2": 4.85, "asymmetry": 0.04}, "H1": {"Vzz_1e21_V_per_m2": 2.78, "asymmetry": 0.03, "isotope": "2H", "quadrupole_coupling_size_MHz": 0.192, "highest_NQR_line_MHz": 0.145}, "H2": {"Vzz_1e21_V_per_m2": 2.86, "asymmetry": 0.02, "isotope": "2H", "quadrupole_coupling_size_MHz": 0.198, "highest_NQR_line_MHz": 0.149}, "H3": {"Vzz_1e21_V_per_m2": 2.78, "asymmetry": 0.03, "isotope": "2H", "quadrupole_coupling_size_MHz": 0.192, "highest_NQR_line_MHz": 0.145}, "H4": {"Vzz_1e21_V_per_m2": 2.83, "asymmetry": 0.07, "isotope": "2H", "quadrupole_coupling_size_MHz": 0.195, "highest_NQR_line_MHz": 0.15}, "H5": {"Vzz_1e21_V_per_m2": 2.95, "asymmetry": 0.09, "isotope": "2H", "quadrupole_coupling_size_MHz": 0.204, "highest_NQR_line_MHz": 0.157}, "H6": {"Vzz_1e21_V_per_m2": 2.7, "asymmetry": 0.05, "isotope": "2H", "quadrupole_coupling_size_MHz": 0.186, "highest_NQR_line_MHz": 0.142}, "H7": {"Vzz_1e21_V_per_m2": 2.65, "asymmetry": 0.06, "isotope": "2H", "quadrupole_coupling_size_MHz": 0.183, "highest_NQR_line_MHz": 0.14}, "H8": {"Vzz_1e21_V_per_m2": 2.92, "asymmetry": 0.22, "isotope": "2H", "quadrupole_coupling_size_MHz": 0.202, "highest_NQR_line_MHz": 0.162}, "H9": {"Vzz_1e21_V_per_m2": 3.16, "asymmetry": 0.18, "isotope": "2H", "quadrupole_coupling_size_MHz": 0.219, "highest_NQR_line_MHz": 0.174}, "H10": {"Vzz_1e21_V_per_m2": 2.88, "asymmetry": 0.06, "isotope": "2H", "quadrupole_coupling_size_MHz": 0.199, "highest_NQR_line_MHz": 0.153}, "H11": {"Vzz_1e21_V_per_m2": 2.71, "asymmetry": 0.04, "isotope": "2H", "quadrupole_coupling_size_MHz": 0.187, "highest_NQR_line_MHz": 0.142}, "H12": {"Vzz_1e21_V_per_m2": 2.74, "asymmetry": 0.04, "isotope": "2H", "quadrupole_coupling_size_MHz": 0.189, "highest_NQR_line_MHz": 0.143}, "H13": {"Vzz_1e21_V_per_m2": 2.74, "asymmetry": 0.08, "isotope": "2H", "quadrupole_coupling_size_MHz": 0.189, "highest_NQR_line_MHz": 0.146}, "H14": {"Vzz_1e21_V_per_m2": 2.83, "asymmetry": 0.08, "isotope": "2H", "quadrupole_coupling_size_MHz": 0.196, "highest_NQR_line_MHz": 0.151}, "H15": {"Vzz_1e21_V_per_m2": 2.7, "asymmetry": 0.07, "isotope": "2H", "quadrupole_coupling_size_MHz": 0.187, "highest_NQR_line_MHz": 0.144}, "H16": {"Vzz_1e21_V_per_m2": 2.77, "asymmetry": 0.04, "isotope": "2H", "quadrupole_coupling_size_MHz": 0.191, "highest_NQR_line_MHz": 0.145}, "H17": {"Vzz_1e21_V_per_m2": 2.81, "asymmetry": 0.07, "isotope": "2H", "quadrupole_coupling_size_MHz": 0.194, "highest_NQR_line_MHz": 0.149}, "O1": {"Vzz_1e21_V_per_m2": 15.1, "asymmetry": 0.12, "isotope": "17O", "quadrupole_coupling_size_MHz": 9.35, "highest_NQR_line_MHz": 2.8}, "O2": {"Vzz_1e21_V_per_m2": -14.9, "asymmetry": 0.08, "isotope": "17O", "quadrupole_coupling_size_MHz": 9.21, "highest_NQR_line_MHz": 2.76}, "O3": {"Vzz_1e21_V_per_m2": 16.7, "asymmetry": 0.61, "isotope": "17O", "quadrupole_coupling_size_MHz": 10.3, "highest_NQR_line_MHz": 2.91}, "N1": {"Vzz_1e21_V_per_m2": -7.36, "asymmetry": 0.32, "Vzz_axis": "at 87° to the line to its nearest atom, an H", "isotope": "14N", "quadrupole_coupling_size_MHz": 3.64, "highest_NQR_line_MHz": 3.02}, "N2": {"Vzz_1e21_V_per_m2": -9.02, "asymmetry": 0.54, "Vzz_axis": "at 88° to the line to its nearest atom, an H", "isotope": "14N", "quadrupole_coupling_size_MHz": 4.46, "highest_NQR_line_MHz": 3.94}, "N3": {"Vzz_1e21_V_per_m2": -11.1, "asymmetry": 0.41, "Vzz_axis": "at 47° to its shortest bond (to C)", "isotope": "14N", "quadrupole_coupling_size_MHz": 5.48, "highest_NQR_line_MHz": 4.67}, "S": {"Vzz_1e21_V_per_m2": 20.6, "asymmetry": 0.64, "isotope": "33S", "quadrupole_coupling_size_MHz": 34.6, "highest_NQR_line_MHz": 18.4}}}, "structure": {"cell": {"a": 7.512, "b": 7.816, "c": 13.033, "alpha": 87.01, "beta": 87.03, "gamma": 67.58}, "sites": [["C", "2i", 0.0065, 0.3588, 0.4024], ["C", "2i", 0.0196, 0.7986, 0.3069], ["C", "2i", 0.0478, 0.6926, 0.2198], ["C", "2i", 0.0524, 0.1459, 0.1506], ["C", "2i", 0.0755, 0.6794, 0.6933], ["C", "2i", 0.1146, 0.2841, 0.8378], ["C", "2i", 0.1696, 0.7879, 0.3681], ["C", "2i", 0.2363, 0.5669, 0.1968], ["C", "2i", 0.2972, 0.1653, 0.8107], ["C", "2i", 0.3251, 0.0568, 0.7186], ["C", "2i", 0.3546, 0.6636, 0.3424], ["C", "2i", 0.387, 0.5506, 0.257], ["C", "2i", 0.4424, 0.2788, 0.9546], ["C", "2i", 0.4621, 0.1464, 0.8718], ["C", "2i", 0.4821, 0.7493, 0.4853], ["H", "2i", 0.0879, 0.2307, 0.4452], ["H", "2i", 0.1102, 0.5557, 0.5472], ["H", "2i", 0.1024, 0.432, 0.3828], ["H", "2i", 0.0907, 0.3644, 0.9062], ["H", "2i", 0.1395, 0.8751, 0.4336], ["H", "2i", 0.1599, 0.5498, 0.7336], ["H", "2i", 0.1734, 0.7513, 0.6743], ["H", "2i", 0.1984, 0.9578, 0.0401], ["H", "2i", 0.2185, 0.1564, 0.263], ["H", "2i", 0.2608, 0.4814, 0.1306], ["H", "2i", 0.3284, 0.4135, 0.9396], ["H", "2i", 0.4143, 0.2238, 0.0299], ["H", "2i", 0.3883, 0.7142, 0.542], ["H", "2i", 0.3765, 0.2879, 0.4832], ["H", "2i", 0.4231, 0.8971, 0.4652], ["H", "2i", 0.4239, 0.6981, 0.0414], ["H", "2i", 0.4687, 0.5475, 0.7608], ["O", "2i", 0.1599, 0.0839, 0.6646], ["O", "2i", 0.4722, 0.9478, 0.6806], ["O", "2i", 0.489, 0.3577, 0.6045], ["N", "2i", 0.0798, 0.2074, 0.2395], ["N", "2i", 0.2148, 0.0239, 0.1032], ["N", "2i", 0.3794, 0.9883, 0.1518], ["S", "2i", 0.1652, 0.7896, 0.9015]], "relaxed_in": "r²SCAN+rVV10", "starting_structure": "a measured one from the Crystallography Open Database"}, "ground_state": {"method": "r²SCAN+rVV10", "program": "dft", "energy_above_hull_meV_per_atom": 220, "magnetic_order": "none"}, "notes_on_the_results": {"notes": ["By Löwdin's projections, N1's p orbital along the axis of Vzz holds 1.59 electrons, and the two across it 1.23 each on average; N2's p orbital along the axis of Vzz holds 1.59 electrons, and the two across it 1.18 each on average; N3's p orbital along the axis of Vzz holds 1.58 electrons, and the two across it 1.11 each on average. These counts move charge from anions to cations, so they compare only between sites with like neighbours, and to about 0.03 electron. In our tests such counts followed large changes of a gradient, but not always those of about 10%.", "The remaining notes are on the crystal's structure and ground state.", "Its volume ends 7% smaller than in the measured structure from which it began. The calculation leaves out thermal and zero-point expansion."]}, "run_times": {"this_property": ["r²SCAN+rVV10 single point with electric field gradients (78 atoms, 60 k-points): 34 s on 16 vCPUs (AMD EPYC).", "r²SCAN+rVV10 single point (78 atoms, 60 k-points): 51 s on 16 vCPUs (AMD EPYC).", "Together these used 23 vCPU-minutes."]}}